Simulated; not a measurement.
{"formula": "WS2", "space_group": "P6_3/mmc", "property": "point defect", "of": {"defect": "Cr on W's site"}, "method": {"name": "r²SCAN+rVV10 supercell at one k-point, searched from several starting structures in PBEsol, corrected for its size, and set against HSE06's band edges, with the energies of the states that are stable or nearly so from a larger supercell of 114 atoms", "program": "VASP 6.6.1, with our DFT code for the band edges and the permittivity, and pydefect 0.10.1 for the correction", "known_error": "Twenty-nine levels of Ti to Cu, nearly all in tetrahedral semiconductors, were 0.2 eV from measured ones on average, but both in gaps of over 3.5 eV were 0.8 too high; formation energies were 0.5 eV off for Schottky and Frenkel pairs, nearly all in halides, and a like calculation of neutral oxygen vacancies was 0.8 eV off; those tests had no larger supercell. This method failed a later check on 3d metals on a host atom's site, though it would have passed without the cases in Ge. It missed 8 of 35 measured levels, and we allowed at most a fifth. With each missed one put at a band edge, it was off by 19% of the gap on average, and a guess of mid-gap by 23%. That leaves out 10 more, which it hadn't been run for. Of the 19 in hosts other than Ge it missed 1, and was off by 10%, against that guess's 24%."}, "notes": ["Charges from +2 to −2 were calculated, in a supercell of 54 atoms whose images lie 9.5 Å apart. There, at one mean-value k-point, away from Γ, VASP relaxed 26 defect structures with PBEsol, and then, with r²SCAN+rVV10, the best at each charge that the defect held. A relaxation stops, often at its first step in the second functional, once it is predicted to gain under 4 meV more in the first or 8 meV in the second, and that gain is counted. One that runs out of steps may have up to 50 meV left. The size correction (after Kumagai and Oba) uses a static permittivity of 5.4 to 13.3 by axis.", "Where Cr has a partly filled d or f shell, its levels are less sure, since r²SCAN misplaces such a shell.", "Only the nearest neighbours are listed, so longer bonds may be left out.", "The remaining notes are on the crystal's structure and ground state.", "The gap in r²SCAN+rVV10 is typically 20 to 30% too narrow, by our tests."], "structure": {"cell": {"a": 3.17, "c": 12.492}, "sites": [["W", "2c", "1/3", "2/3", 0.25], ["S", "4f", "1/3", "2/3", 0.6249]], "relaxed_in": "r²SCAN+rVV10", "starting_structure": "a measured one from the Crystallography Open Database"}, "values": {"host_band_gap_eV": 1.58, "stable_charges": [0, -1], "transition_levels": [{"charges": "0/-1", "above_valence_band_eV": 1.17, "below_conduction_band_eV": 0.41}], "formation_energy_with_fermi_level_at_valence_band_top_eV": {"0": 0.73, "-1": 1.9, "-2": 3.64}, "formation_energy_with_fermi_level_in_mid_gap_eV": 0.73, "growth_for_these_energies": {"favours_the_defect": "most", "chemical_potentials_from_elements_at_0_K_eV": {"Cr": -2.65, "W": -2.75}, "in_equilibrium_with": ["elemental S", "solid Cr₂S₃ from the Materials Project"]}, "unpaired_electrons": {"0": 0, "-1": 1}, "capture_of_a_carrier": {"charge_before": -1, "captures": "hole", "zero_phonon_line_eV": 1.17, "relaxation_energy_eV": 0.13, "mean_phonon_energy_meV": 29, "huang_rhys_factor": 4.4, "classical_barrier_to_nonradiative_capture_eV": 2.16, "emission_peak_if_radiative_eV": 1.04, "emission_width_at_300_K_eV": 0.2}}, "ground_state": {"method": "r²SCAN+rVV10", "program": "our DFT code", "energy_above_hull_meV_per_atom": 0, "magnetic_order": "none"}, "notes_on_the_results": {"notes": ["Aligned by the mean electrostatic potential, HSE06's valence-band top lies 0.23 eV below r²SCAN+rVV10's, and its conduction-band bottom 0.20 eV above r²SCAN+rVV10's, whose gap is 1.15 eV with the supercell's settings. These values leave out spin–orbit coupling, which narrows the ground state's gap by 0.05 eV. Unless it is said below, a deep level stays put while those edges move, so its depth changes by that edge's shift.", "With r²SCAN+rVV10, VASP also relaxed the states that are stable or nearly so in a larger supercell, of 114 atoms whose images lie 13.8 Å apart, and corrected them likewise. That changed their energies by +0.01 eV at 0, +0.04 eV at −1 and +0.06 eV at −2. The results include those changes, while the structures, the relaxation that follows a capture and any other state's energy are the first cell's. Counting from the valence-band top, the first cell alone gave (0/−1) at 1.14 eV.", "At a charge of 0, it has 6 S at 2.33 Å, where W had 6 S at 2.41 Å. At a charge of −1, with one unpaired electron and 67% of the atoms' spin on one Cr, it has 6 S at 2.31 to 2.36 Å, where W had 6 S at 2.41 Å.", "At a charge of −1 the defect can capture a hole from the valence-band top, which frees 1.17 eV. The atoms then move, by 1.6 amu^½ Å in mass-weighted distance, and give 0.13 eV to phonons, so the emission peaks at 1.04 eV. By the forces that set off that motion, the phonons' mean energy is 29 meV, and so the Huang–Rhys factor is 4.4. That makes the band 0.14 eV wide at half its height in the cold, and 0.20 eV at 300 K. The two states' parabolas cross 2.2 eV up, which is the classical barrier to capture without light. Any error in HSE06's gap passes into these energies. Stiff modes rule the phonons' mean energy, so the Huang–Rhys factor is a lower bound. This isn't the light of a transition within Cr's own d or f shells, which wasn't calculated. In our tests in GaN, this method's emission peaks were 0.15 to 0.9 eV too low.", "The functionals r²SCAN+rVV10 and HSE06 agree that this defect can turn negative (an acceptor level), and that it is stable at a charge of 0 and −1. A level counts here however deep it is, and needn't dope the crystal. The one level that can be compared is (0/−1): r²SCAN+rVV10 and HSE06 put it 74% and 48% of the way up their gaps, and differ by 26% of the gap. These results aren't independent: the hybrid starts from r²SCAN+rVV10's structures and spins and tries no other charge, and r²SCAN+rVV10 takes HSE06's band edges. The defect wasn't calculated in DD-RSH-CAM.", "Across a series of dopants on W's site in this crystal, r²SCAN+rVV10, HSE06 and DD-RSH-CAM agree on the trend of the levels that all three give as values. Among 7 dopants, 22 pairs of those levels have the same charges and lie at least 5% of the gap apart in some functional, and all three put 22 of these pairs in the same order. That leaves out any level that one of them doesn't settle, on which they may agree less. On whether a dopant can turn positive, negative, both or neither anywhere in the gap, they agree for 7 of the 7 whose stable charges all three give."]}, "run_times": {"this_property": ["Our DFT code, r²SCAN single point, 2 runs (6 atoms): 5 s (98 k-points) and 5 s (432 k-points) on 4 vCPUs (AMD EPYC).", "Our DFT code, r²SCAN single point with band energies, 4 runs (6 atoms): from 4 s (98 k-points, bands at 7 k-points) to 5 s (98 k-points, bands at 21 k-points) on 4 vCPUs (AMD EPYC), summing to 18 s.", "Our DFT code, HSE06 single point with band energies (6 atoms, 243 k-points, bands at 4 k-points): 33 s on 16 vCPUs (AMD EPYC).", "Our DFT code, r²SCAN DFPT Γ-point phonons, permittivity and Born charges with their ground state (6 atoms, 243 k-points, further k-points of its own for the field's response): 18 s on 16 vCPUs (AMD EPYC).", "pydefect, finite-size charge corrections, 26 runs: 2 to 4 s each on 4 vCPUs (AMD EPYC), summing to 85 s.", "Its runs, timed or not, include those on the perfect crystal, and any on an element, but not those behind its hull of competing phases."]}}